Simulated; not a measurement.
{"formula": "SiC", "space_group": "F-43m", "property": "the elastic constants, and the bulk, shear and Young's moduli, in a hybrid", "method": {"name": "small strains in a hybrid, starting from the crystal as relaxed in r²SCAN0", "program": "dft", "run_in": "r²SCAN0", "as_run": ["The DFT code strained the relaxed crystal in r²SCAN0. Its stresses are corrected for a coarse k-mesh by runs of r²SCAN."], "in_general": "The crystal is strained slightly along each independent direction, in the hybrid that relaxed it and its own magnetic order. Each cell's atoms are relaxed on a coarse k-mesh, and r²SCAN's change of stress on a fine one corrects for that, except in a magnetic or correlated insulator, or where a strain nearly closes r²SCAN's gap. The moduli are Hill's means at 0 K. The DFT code relaxes the crystal and each strained cell's atoms, and gives the stresses. Our own scripts combine them and fit the constants."}, "notes": ["The DFT code strained the relaxed crystal in r²SCAN0. Its stresses are corrected for a coarse k-mesh by runs of r²SCAN."], "structure": {"cell": {"a": 4.337}, "sites": [["Si", "4a", 0, 0, 0], ["C", "4c", 0.25, 0.25, 0.25]], "relaxed_in": "r²SCAN0", "starting_structure": "a measured one from the Crystallography Open Database"}, "values": {"bulk_modulus_in_GPa": 241, "shear_modulus_in_GPa": 213, "Young's_modulus_in_GPa": 493}, "notes_on_the_results": {"notes": ["Elastic constants in GPa (atoms relaxed under strains of about 1%): C₁₁ = 435, C₁₂ = 144, C₄₄ = 274.", "A polycrystal, by Hill's mean: bulk modulus 241 GPa, shear modulus 213 GPa, Young's modulus 493 GPa, Poisson's ratio 0.16.", "Held at the hybrid's lattice and not its own, and with its atoms relaxed, r²SCAN gives a bulk modulus of 239 GPa and a shear modulus of 206 GPa."]}, "run_times": {"this_calculation": ["r²SCAN relaxation in a fixed cell for the elastic constants, 3 runs (2 atoms, 10×10×10 k-mesh): from 2 s (1 step) to 7 s (3 steps) on 4 vCPUs (AMD EPYC), summing to 15 s.", "r²SCAN0 relaxation in a fixed cell for the elastic constants, 2 runs (2 atoms, 6×6×6 k-mesh, 3 steps): 16 to 18 s each on 16 vCPUs (AMD EPYC).", "r²SCAN single point for the elastic constants, 4 runs (2 atoms): from 1 s (6×6×6 k-mesh) to 1 s (10×10×10 k-mesh) on 4 vCPUs (AMD EPYC), summing to 4 s.", "Together these used 10 vCPU-minutes."]}}